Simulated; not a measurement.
{"formula": "In2BP3O12", "space_group": "P6_3/m", "property": "the gap and the moments in a hybrid functional", "method": {"name": "a hybrid functional, starting from the crystal as relaxed in r²SCAN", "program": "dft", "settings": {"hybrid": "r2SCANh"}, "run_in": "r²SCANh", "as_run": ["The DFT code calculated the crystal as relaxed in r²SCAN, with no atom moved, in r²SCANh, which has 10% exact exchange at every range, with the rest of exchange and correlation from r²SCAN."], "in_general": "Bands and any moments are made self-consistent in the hybrid from the ground state's magnetic order, with atoms held and without spin–orbit coupling. The less a crystal screens, the more exact exchange it needs. In our tests against 125 nonmagnetic solids' measured gaps, HSE06 was mostly nearer where PBE0 gave under 5 eV, which averaged 0.5 too wide. PBE0 was nearer above. Beyond 6.5 eV both fell short. The DFT code gives the levels and the moments, and our own scripts find the band edges among them."}, "notes": ["The DFT code calculated the crystal as relaxed in r²SCAN, with no atom moved, in r²SCANh, which has 10% exact exchange at every range, with the rest of exchange and correlation from r²SCAN."], "structure": {"cell": {"a": 8.205, "c": 7.8}, "sites": [["In", "4f", "1/3", "2/3", 0.0447], ["B", "2a", 0, 0, 0.25], ["P", "6h", 0.3501, 0.0417, 0.25], ["O", "6h", 0.0612, 0.1878, 0.25], ["O", "6h", 0.1244, 0.5131, 0.25], ["O", "12i", 0.1542, 0.735, 0.5866]], "relaxed_in": "r²SCAN", "starting_structure": "a measured one from the Crystallography Open Database"}, "values": {"band_gap_by_r²SCANh_in_eV": 5.81}, "notes_on_the_results": {"notes": ["Band gap (r²SCANh): 5.81 eV, direct, at Γ. r²SCAN's own gap is 4.86 eV, and direct."]}, "run_times": {"this_calculation": ["r²SCANh single point with band energies (36 atoms, 3×3×3 k-mesh, bands at 4 k-points): 66 s on 16 vCPUs (AMD EPYC)."]}}